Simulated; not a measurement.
{"formula": "CuGaTeS", "space_group": "Cc", "property": "electric field gradients and quadrupole couplings", "method": {"name": "r²SCAN", "program": "dft", "known_error": "In our tests on 74 crystals, 83 quadrupole couplings of various elements lay typically 10% from the measured ones, and within 25% four times in five, though small ones can be far off."}, "notes": ["The gradients are for atoms at rest. Vzz is the tensor's principal value of largest size. A coupling is the size of eQVzz/h, for the isotope's tabulated quadrupole moment Q (Stone, IAEA, INDC(NDS)-0833, 2021).", "Spin–orbit coupling is left out, which can move the gradients at and beside Te. In our tests it moved some heavy elements' by next to nothing, and Bi's in Bi₂Se₃ by over half.", "The remaining notes are on the crystal's structure and ground state.", "r²SCAN puts Cu's and Ag's filled d levels too high, so such a compound's gap is typically 0.6 to 1.1 eV too narrow, and can close."], "caution": "Some of these results are doubtful; see the notes after them.", "structure": {"cell": {"a": 8.021, "b": 8.025, "c": 6.854, "beta": 124.91}, "sites": [["Cu", "4a", 0, 0.1517, 0], ["Ga", "4a", 0.0433, 0.3916, 0.4996], ["Te", "4a", 0.1456, 0.1189, 0.7502], ["S", "4a", 0.1524, 0.3752, 0.2495]], "relaxed_in": "r²SCAN", "starting_structure": "a calculated one from the Open Quantum Materials Database"}, "values": {"sites": {"Cu": {"Vzz_1e21_V_per_m2": 2.34, "asymmetry": 0.88, "Vzz_axis": "at 85° to its shortest bond (to S)", "isotope": "63Cu", "quadrupole_coupling_size_MHz": 12.4, "highest_NQR_line_MHz": 6.97}, "Ga": {"Vzz_1e21_V_per_m2": 0.64, "asymmetry": 0.31, "isotope": "69Ga", "quadrupole_coupling_size_MHz": 2.63, "highest_NQR_line_MHz": 1.34}, "Te": {"Vzz_1e21_V_per_m2": -29.7, "asymmetry": 0.59}, "S": {"Vzz_1e21_V_per_m2": 6.93, "asymmetry": 0.94, "isotope": "33S", "quadrupole_coupling_size_MHz": 11.6, "highest_NQR_line_MHz": 6.62}}}, "ground_state": {"method": "r²SCAN", "program": "dft", "energy_above_hull_meV_per_atom": 40, "magnetic_order": "none"}, "notes_on_the_results": {"notes": ["By Löwdin's projections, Cu's d orbitals hold 9.82 electrons, and dxy + dx²−y² − (dxz + dyz)/2 − dz² is −0.01, with z along the axis of Vzz. These counts move charge from anions to cations, so they compare only between sites with like neighbours, and to about 0.03 electron. A positive imbalance makes Vzz more positive, but uneven p orbitals, which aren't counted, often outweigh it.", "Where the asymmetry is near 1, Vzz's sign and axis say little."]}, "run_times": {"this_property": ["r²SCAN single point with electric field gradients (8 atoms, 200 k-points): 25 s on 4 vCPUs (Intel Xeon).", "r²SCAN single point (8 atoms, 200 k-points): 27 s on 4 vCPUs (AMD EPYC).", "Together these used 3.5 vCPU-minutes."]}}